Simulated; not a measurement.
{"series": "Responses to fields and strains: Al0.67Sc0.33N with 3n Si on cation sites and n cation vacancies, in a cell of 48 formula units, stress-free", "what_changes": "the number n", "about": "These values are gathered from the members' own records, and the series may have further members that aren't given here. A pair of members is compared in the methods that have both. The methods disagree on it if two put it in opposite orders, each by more than any stated margin, and it's otherwise too close to tell if one is within that margin. Signs are counted likewise. A percentage is null where the mean size is within the margin. Agreement between methods doesn't show that they're right.", "quantities": [{"quantity": "the wurtzite phase's static permittivity along c", "methods_and_checks": ["DFT, for one domain at 0 K, from structures that the learned potential PET-MAD proposed. Each functional has its own relaxations. Against measurements, the static permittivity of stress-free cells in r²SCAN+rVV10 had errors of −35 to +15% (9 values) in AlN and its alloys."], "members": [{"member": "n = 0 (Al32Sc16N48)", "r²SCAN+rVV10": 12.93, "r²SCAN": 12.89, "PBEsol": 13.91, "LDA": 13.76, "HSE06": 12.78}, {"member": "n = 1 (Al28Sc16Si3N48)", "r²SCAN+rVV10": 13.17, "r²SCAN": 13.08, "PBEsol": 14.08, "LDA": 13.96, "HSE06": 12.87}, {"member": "n = 2 (Al24Sc16Si6N48)", "r²SCAN+rVV10": 12.79, "r²SCAN": 12.81, "PBEsol": 13.71, "LDA": 13.47, "HSE06": 12.56}, {"member": "n = 3 (Al20Sc16Si9N48)", "r²SCAN+rVV10": 14.95, "r²SCAN": 14.94, "HSE06": 15.11}], "agreement": {"margin": 0.05, "all methods": {"on_each_member's_sign": {"agree": 4, "disagree": 0}, "on_each_pair's_order": {"agree": 6, "disagree": 0}}, "r²SCAN against r²SCAN+rVV10": {"on_each_member's_sign": {"agree": 4, "disagree": 0}, "on_each_pair's_order": {"agree": 6, "disagree": 0}, "mean_difference": -0.03, "mean_absolute_difference_as_percent_of_the_mean_size": 0.3, "mean_absolute_difference_in_changes_between_members_as_percent_of_their_mean_size": 5.4}, "HSE06 against r²SCAN+rVV10": {"on_each_member's_sign": {"agree": 4, "disagree": 0}, "on_each_pair's_order": {"agree": 6, "disagree": 0}, "mean_difference": -0.13, "mean_absolute_difference_as_percent_of_the_mean_size": 1.6, "mean_absolute_difference_in_changes_between_members_as_percent_of_their_mean_size": 21.7}, "PBEsol against r²SCAN+rVV10": {"on_each_member's_sign": {"agree": 3, "disagree": 0}, "on_each_pair's_order": {"agree": 3, "disagree": 0}, "mean_difference": 0.937, "mean_absolute_difference_as_percent_of_the_mean_size": 7.2, "mean_absolute_difference_in_changes_between_members_as_percent_of_their_mean_size": 18.4}, "LDA against r²SCAN+rVV10": {"on_each_member's_sign": {"agree": 3, "disagree": 0}, "on_each_pair's_order": {"agree": 3, "disagree": 0}, "mean_difference": 0.767, "mean_absolute_difference_as_percent_of_the_mean_size": 5.9, "mean_absolute_difference_in_changes_between_members_as_percent_of_their_mean_size": 39.5}}}, {"quantity": "the wurtzite phase's e33, in C/m²", "methods_and_checks": ["DFT, for one domain at 0 K, from structures that the learned potential PET-MAD proposed. Each functional has its own relaxations. Against measurements, the constants e of stress-free cells in r²SCAN+rVV10 had errors of −13 to +24% (14 values) in AlN and its alloys."], "members": [{"member": "n = 0 (Al32Sc16N48)", "r²SCAN+rVV10": 2.52, "r²SCAN": 2.41, "PBEsol": 2.69, "LDA": 2.85, "HSE06": 2.53}, {"member": "n = 1 (Al28Sc16Si3N48)", "r²SCAN+rVV10": 2.4, "r²SCAN": 2.28, "PBEsol": 2.53, "LDA": 2.69, "HSE06": 2.38}, {"member": "n = 2 (Al24Sc16Si6N48)", "r²SCAN+rVV10": 2.16, "r²SCAN": 2.09, "PBEsol": 2.3, "LDA": 2.41, "HSE06": 2.17}, {"member": "n = 3 (Al20Sc16Si9N48)", "r²SCAN+rVV10": 2.58, "r²SCAN": 2.48, "HSE06": 2.64}], "agreement": {"margin": 0.015, "all methods": {"on_each_member's_sign": {"agree": 4, "disagree": 0}, "on_each_pair's_order": {"agree": 6, "disagree": 0}}, "r²SCAN against r²SCAN+rVV10": {"on_each_member's_sign": {"agree": 4, "disagree": 0}, "on_each_pair's_order": {"agree": 6, "disagree": 0}, "mean_difference": -0.1, "mean_absolute_difference_as_percent_of_the_mean_size": 4.1, "mean_absolute_difference_in_changes_between_members_as_percent_of_their_mean_size": 11.6}, "HSE06 against r²SCAN+rVV10": {"on_each_member's_sign": {"agree": 4, "disagree": 0}, "on_each_pair's_order": {"agree": 6, "disagree": 0}, "mean_difference": 0.015, "mean_absolute_difference_as_percent_of_the_mean_size": 1.0, "mean_absolute_difference_in_changes_between_members_as_percent_of_their_mean_size": 17.4}, "PBEsol against r²SCAN+rVV10": {"on_each_member's_sign": {"agree": 3, "disagree": 0}, "on_each_pair's_order": {"agree": 3, "disagree": 0}, "mean_difference": 0.147, "mean_absolute_difference_as_percent_of_the_mean_size": 6.2, "mean_absolute_difference_in_changes_between_members_as_percent_of_their_mean_size": 11.1}, "LDA against r²SCAN+rVV10": {"on_each_member's_sign": {"agree": 3, "disagree": 0}, "on_each_pair's_order": {"agree": 3, "disagree": 0}, "mean_difference": 0.29, "mean_absolute_difference_as_percent_of_the_mean_size": 12.3, "mean_absolute_difference_in_changes_between_members_as_percent_of_their_mean_size": 22.2}}}, {"quantity": "the wurtzite phase's d33 with its plane clamped, in pm/V", "methods_and_checks": ["DFT, for one domain at 0 K, from structures that the learned potential PET-MAD proposed. Each functional has its own relaxations. Against measurements, the constants d of stress-free cells in r²SCAN+rVV10 had errors of −22 to +28% (9 values) in AlN and its alloys."], "members": [{"member": "n = 0 (Al32Sc16N48)", "r²SCAN+rVV10": 12.06, "r²SCAN": 11.32, "PBEsol": 14.52, "LDA": 15.29, "HSE06": 12.17}, {"member": "n = 1 (Al28Sc16Si3N48)", "r²SCAN+rVV10": 11.78, "r²SCAN": 10.98, "PBEsol": 14.03, "LDA": 14.69, "HSE06": 11.67}, {"member": "n = 2 (Al24Sc16Si6N48)", "r²SCAN+rVV10": 9.65, "r²SCAN": 9.29, "PBEsol": 11.53, "LDA": 11.77, "HSE06": 9.77}, {"member": "n = 3 (Al20Sc16Si9N48)", "r²SCAN+rVV10": 13.25, "r²SCAN": 12.63, "HSE06": 13.85}], "agreement": {"margin": 0.05, "all methods": {"on_each_member's_sign": {"agree": 4, "disagree": 0}, "on_each_pair's_order": {"agree": 6, "disagree": 0}}, "r²SCAN against r²SCAN+rVV10": {"on_each_member's_sign": {"agree": 4, "disagree": 0}, "on_each_pair's_order": {"agree": 6, "disagree": 0}, "mean_difference": -0.63, "mean_absolute_difference_as_percent_of_the_mean_size": 5.4, "mean_absolute_difference_in_changes_between_members_as_percent_of_their_mean_size": 13.0}, "HSE06 against r²SCAN+rVV10": {"on_each_member's_sign": {"agree": 4, "disagree": 0}, "on_each_pair's_order": {"agree": 6, "disagree": 0}, "mean_difference": 0.18, "mean_absolute_difference_as_percent_of_the_mean_size": 2.0, "mean_absolute_difference_in_changes_between_members_as_percent_of_their_mean_size": 19.3}, "PBEsol against r²SCAN+rVV10": {"on_each_member's_sign": {"agree": 3, "disagree": 0}, "on_each_pair's_order": {"agree": 3, "disagree": 0}, "mean_difference": 2.2, "mean_absolute_difference_as_percent_of_the_mean_size": 19.7, "mean_absolute_difference_in_changes_between_members_as_percent_of_their_mean_size": 24.1}, "LDA against r²SCAN+rVV10": {"on_each_member's_sign": {"agree": 3, "disagree": 0}, "on_each_pair's_order": {"agree": 3, "disagree": 0}, "mean_difference": 2.75, "mean_absolute_difference_as_percent_of_the_mean_size": 24.7, "mean_absolute_difference_in_changes_between_members_as_percent_of_their_mean_size": 46.1}}}, {"quantity": "the wurtzite phase's thickness coupling kt², in %", "methods_and_checks": ["DFT, for one domain at 0 K, from structures that the learned potential PET-MAD proposed. Each functional has its own relaxations. Against measurements, the coupling of stress-free cells in r²SCAN+rVV10 had errors of −4 to +94% (7 values) in AlN and its alloys."], "members": [{"member": "n = 0 (Al32Sc16N48)", "r²SCAN+rVV10": 21.0, "r²SCAN": 19.3, "PBEsol": 24.0, "LDA": 26.4, "HSE06": 21.4}, {"member": "n = 1 (Al28Sc16Si3N48)", "r²SCAN+rVV10": 19.5, "r²SCAN": 17.8, "PBEsol": 22.2, "LDA": 24.3, "HSE06": 19.6}, {"member": "n = 2 (Al24Sc16Si6N48)", "r²SCAN+rVV10": 15.5, "r²SCAN": 14.6, "PBEsol": 17.9, "LDA": 19.2, "HSE06": 16.0}, {"member": "n = 3 (Al20Sc16Si9N48)", "r²SCAN+rVV10": 20.5, "r²SCAN": 19.2, "HSE06": 21.4}], "agreement": {"margin": 0.15, "all methods": {"on_each_member's_sign": {"agree": 4, "disagree": 0}, "on_each_pair's_order": {"agree": 5, "disagree": 0, "too_close_to_tell": 1}}, "r²SCAN against r²SCAN+rVV10": {"on_each_member's_sign": {"agree": 4, "disagree": 0}, "on_each_pair's_order": {"agree": 5, "disagree": 0, "too_close_to_tell": 1}, "mean_difference": -1.4, "mean_absolute_difference_as_percent_of_the_mean_size": 7.3, "mean_absolute_difference_in_changes_between_members_as_percent_of_their_mean_size": 16.0}, "HSE06 against r²SCAN+rVV10": {"on_each_member's_sign": {"agree": 4, "disagree": 0}, "on_each_pair's_order": {"agree": 5, "disagree": 0, "too_close_to_tell": 1}, "mean_difference": 0.475, "mean_absolute_difference_as_percent_of_the_mean_size": 2.5, "mean_absolute_difference_in_changes_between_members_as_percent_of_their_mean_size": 14.3}, "PBEsol against r²SCAN+rVV10": {"on_each_member's_sign": {"agree": 3, "disagree": 0}, "on_each_pair's_order": {"agree": 3, "disagree": 0}, "mean_difference": 2.7, "mean_absolute_difference_as_percent_of_the_mean_size": 14.5, "mean_absolute_difference_in_changes_between_members_as_percent_of_their_mean_size": 10.9}, "LDA against r²SCAN+rVV10": {"on_each_member's_sign": {"agree": 3, "disagree": 0}, "on_each_pair's_order": {"agree": 3, "disagree": 0}, "mean_difference": 4.63, "mean_absolute_difference_as_percent_of_the_mean_size": 24.8, "mean_absolute_difference_in_changes_between_members_as_percent_of_their_mean_size": 30.9}}}, {"quantity": "the wurtzite phase's C33, in GPa", "methods_and_checks": ["DFT, for one domain at 0 K, from structures that the learned potential PET-MAD proposed. Each functional has its own relaxations. Against measurements, the stiffness of stress-free cells in r²SCAN+rVV10 had errors of −16 to +14% (19 values) in AlN and its alloys."], "members": [{"member": "n = 0 (Al32Sc16N48)", "r²SCAN+rVV10": 209.0, "r²SCAN": 213.0, "PBEsol": 185.0, "LDA": 187.0, "HSE06": 208.0}, {"member": "n = 1 (Al28Sc16Si3N48)", "r²SCAN+rVV10": 204.0, "r²SCAN": 207.0, "PBEsol": 181.0, "LDA": 183.0, "HSE06": 204.0}, {"member": "n = 2 (Al24Sc16Si6N48)", "r²SCAN+rVV10": 224.0, "r²SCAN": 225.0, "PBEsol": 200.0, "LDA": 205.0, "HSE06": 222.0}, {"member": "n = 3 (Al20Sc16Si9N48)", "r²SCAN+rVV10": 195.0, "r²SCAN": 197.0, "HSE06": 190.0}], "agreement": {"margin": 1.5, "all methods": {"on_each_member's_sign": {"agree": 4, "disagree": 0}, "on_each_pair's_order": {"agree": 6, "disagree": 0}}, "r²SCAN against r²SCAN+rVV10": {"on_each_member's_sign": {"agree": 4, "disagree": 0}, "on_each_pair's_order": {"agree": 6, "disagree": 0}, "mean_difference": 2.5, "mean_absolute_difference_as_percent_of_the_mean_size": 1.2, "mean_absolute_difference_in_changes_between_members_as_percent_of_their_mean_size": 10.9}, "HSE06 against r²SCAN+rVV10": {"on_each_member's_sign": {"agree": 4, "disagree": 0}, "on_each_pair's_order": {"agree": 6, "disagree": 0}, "mean_difference": -2.0, "mean_absolute_difference_as_percent_of_the_mean_size": 1.0, "mean_absolute_difference_in_changes_between_members_as_percent_of_their_mean_size": 17.4}, "PBEsol against r²SCAN+rVV10": {"on_each_member's_sign": {"agree": 3, "disagree": 0}, "on_each_pair's_order": {"agree": 3, "disagree": 0}, "mean_difference": -23.7, "mean_absolute_difference_as_percent_of_the_mean_size": 11.1, "mean_absolute_difference_in_changes_between_members_as_percent_of_their_mean_size": 5.0}, "LDA against r²SCAN+rVV10": {"on_each_member's_sign": {"agree": 3, "disagree": 0}, "on_each_pair's_order": {"agree": 3, "disagree": 0}, "mean_difference": -20.7, "mean_absolute_difference_as_percent_of_the_mean_size": 9.7, "mean_absolute_difference_in_changes_between_members_as_percent_of_their_mean_size": 15.0}}}]}